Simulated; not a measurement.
{"formula": "Hf3Pd4Sb4", "space_group": "Pm", "property": "orbital make-up of the electronic states", "method": {"name": "r²SCAN, with Löwdin's projections of the states", "program": "our DFT code", "known_error": "In our tests on 61 crystals, our DFT code and VASP agreed within 0.05 eV on a centre and 1 point on a share nine times in ten, but another choice of orbitals often changes a share by 10 to 60% of itself, and typically moves a centre by 0.1 eV, or by 0.3 for an early metal's d and 0.7 for a metal's p."}, "notes": ["Our DFT code projects the states on free atoms' orbitals, made orthogonal by Löwdin's method, and our own script averages over energy, so counts and shares are approximate.", "A shell's centre is the mean energy of the middle 80% of its filled states, over all its element's atoms, and its marks are the means around their 10% and 90% points. Its count includes its share of the bonds, so a formally empty shell has one too.", "Energies are from the Fermi level, and states are counted down to −12 eV, or −17 for Hf 5d, Sb 5s and Sb 5p. A shell may have gaps between its marks, so its centre is a mean and needn't be a level. Weight in a distant band can pull a mark far out, and the centre too.", "Densities of states are of both spins, and are converged to about 5%, except beside narrow peaks and in dips. Those at the Fermi level are averaged over about 0.1 eV, so beside a steep edge they take in its tail.", "The rest of the states lies in shells that aren't named, such as most elements' outer s, or in no orbital, as between the atoms. Most metals' empty p shells aren't projected on, so their neighbours' counts and shares take in part of that weight.", "These states are calculated without spin–orbit coupling, which would split Hf 5d and Sb 5p."], "values": {"filled_shells": {"Hf 5d": {"electrons_per_atom": 3.1, "centre_eV": -2.83, "lower_mark_eV": -7.3, "upper_mark_eV": -0.7}, "Pd 4d": {"electrons_per_atom": 9.3, "centre_eV": -3.75, "lower_mark_eV": -5.4, "upper_mark_eV": -1.9}, "Sb 5s": {"electrons_per_atom": 1.5, "centre_eV": -10.37, "lower_mark_eV": -11.4, "upper_mark_eV": -5.4}, "Sb 5p": {"electrons_per_atom": 3.6, "centre_eV": -3.83, "lower_mark_eV": -6.2, "upper_mark_eV": -1.1}}, "states_at_the_fermi_level_per_eV_per_atom": 0.14, "mean_states_per_eV_per_atom_in_ranges_from_the_fermi_level": {"−1.5 to 0 eV": 0.47, "−0.3 to 0 eV": 0.11, "0 to 0.3 eV": 0.26, "0 to 1.5 eV": 0.51}, "shares_at_the_fermi_level_percent": {"Hf 5d": 50, "Sb 5p": 22, "Pd 4d": 19, "Sb 5s": 2, "the rest": 6}, "states_at_the_fermi_level_per_eV_per_atom_of_its_element": {"Hf 5d": 0.25, "Pd 4d": 0.071, "Sb 5s": 0.008, "Sb 5p": 0.084}}, "structure": {"cell": {"a": 6.882, "b": 4.16, "c": 7.962, "beta": 90.82}, "sites": [["Hf", "1a", 0, 0, 0], ["Hf", "1a", 0.4863, 0, 0.096], ["Hf", "1b", 0.567, 0.5, 0.4993], ["Pd", "1a", 0.4196, 0, 0.7321], ["Pd", "1a", 0.8866, 0, 0.3613], ["Pd", "1b", 0.1832, 0.5, 0.2245], ["Pd", "1b", 0.655, 0.5, 0.8621], ["Sb", "1a", 0.28, 0, 0.4187], ["Sb", "1a", 0.8173, 0, 0.6829], ["Sb", "1b", 0.2553, 0.5, 0.8903], ["Sb", "1b", 0.7739, 0.5, 0.18]], "relaxed_in": "r²SCAN", "starting_structure": "a calculated one from the Open Quantum Materials Database"}, "ground_state": {"method": "r²SCAN", "program": "our DFT code", "energy_above_hull_meV_per_atom": 108, "magnetic_order": "none"}, "notes_on_the_results": {"notes": ["Within 1.5 eV of the Fermi level the density of states, per eV and atom and averaged over about 0.1 eV, is highest (0.87) at −1.00 eV. Within 1.5 eV of the Fermi level it is lowest (0.11) at −0.15 eV.", "The remaining notes are on the crystal's structure and ground state.", "The crystal lies 108 meV per atom above another structure of this formula, one from OQMD in space group I-42m."]}, "run_times": {"this_property": ["Our DFT code, r²SCAN single point with density of states (11 atoms, 225 k-points, 1,440-point k-mesh for the density of states): 3.8 min on 16 vCPUs (Intel Xeon)."]}}